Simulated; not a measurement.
{"formula": "InAlAs2", "space_group": "P-4m2", "property": "point defect", "of": {"defect": "interstitial As"}, "method": {"name": "HSE06 supercell at one k-point, with the atoms held where r²SCAN+rVV10 left them after a search in PBEsol, and corrected for its size", "program": "VASP 6.6.1, with our DFT code for the band gap and the permittivities, and pydefect 0.10.1 for the correction", "known_error": "This sort of defect wasn't checked systematically, but donors' levels deeper than 0.1 eV were 0.3 eV from measured ones on average, and anion vacancies' 0.5 eV; it binds localised holes less deeply than our study in r²SCAN, by up to 2 eV in the widest gaps."}, "notes": ["Charges from +3 to −3 were calculated, in a supercell of 48 atoms whose images lie 11.0 Å apart. There, at one mean-value k-point, away from Γ, VASP relaxed 24 defect structures with PBEsol, and then, with r²SCAN+rVV10, the best at each charge that the defect held. A relaxation stops, often at its first step in the second functional, once it is predicted to gain under 4 meV more in the first or 8 meV in the second, and that gain is counted. One that runs out of steps may have up to 50 meV left. The size correction (after Kumagai and Oba) uses a static permittivity of 12.1 to 12.3 by axis.", "VASP then ran HSE06 on six of the defect's structures and on the perfect cell, with the atoms held. Those are the states that were stable in r²SCAN or might become so, and the hybrid hasn't tested any other charge. The valence-band top is the perfect cell's highest level, moved by r²SCAN's step from its k-point to the true top, and the gap of 1.5 eV is HSE06's by our DFT code.", "Each charge's spin was chosen at a k-point that splits degenerate levels, and in PBEsol unless another came close there, so a higher one may be the true one. Only its likeliest places were calculated, so a lower one may have been missed. Only the nearest neighbours are listed, so longer bonds may be left out.", "The remaining notes are on the crystal's structure and ground state.", "The gap in r²SCAN+rVV10 is typically 20 to 30% too narrow, by our tests."], "caution": "Some of these results are doubtful; see the notes after them.", "structure": {"cell": {"a": 4.144, "c": 5.875}, "sites": [["In", "1a", 0, 0, 0], ["Al", "1c", 0.5, 0.5, 0.5], ["As", "2g", 0, 0.5, 0.2714]], "relaxed_in": "r²SCAN+rVV10", "starting_structure": "a calculated one, made by putting other elements into a structure from the Materials Project or the Crystallography Open Database and relaxing it with the learned potential PET-OMat"}, "values": {"host_band_gap_eV": 1.53, "stable_charges": [3, 1, 0, -1], "further_charges_may_be_stable": true, "transition_levels": [{"charges": "+3/+1", "above_valence_band_eV": 0.06, "below_conduction_band_eV": 1.47}, {"charges": "+1/0", "above_valence_band_eV": 0.88, "below_conduction_band_eV": 0.65}, {"charges": "0/-1", "above_valence_band_eV": 0.96, "below_conduction_band_eV": 0.57}]}, "ground_state": {"method": "r²SCAN+rVV10", "program": "our DFT code", "energy_above_hull_meV_per_atom": 12, "magnetic_order": "none"}, "notes_on_the_results": {"notes": ["As the Fermi level rises through the gap, the defect's charge goes from +3 to +1, then 0, then −1. (+3/+1) lies 0.06 eV above the valence-band top and 1.47 eV below the conduction-band bottom. It takes more than one electron at once (negative U), and there the charge +2 lies 0.18 eV higher. (+1/0) lies 0.88 eV above the valence-band top and 0.65 eV below the conduction-band bottom. (0/−1) lies 0.96 eV above the valence-band top and 0.57 eV below the conduction-band bottom.", "Counting from the valence-band top, the study from r²SCAN+rVV10's energies, in the same gap, has (+1/0) at 0.74 eV; (0/−1) at 0.91 eV. That study's energy at a charge of 0 isn't plain r²SCAN's, whose self-interaction tends to spread a carrier. The trapped hole's energy is taken from its orbital, as calculated in the same structure without that carrier.", "At a charge of −1, it has 1 Al at 2.47 Å, 2 In at 2.51 to 2.69 Å and 1 As at 2.53 Å, and one As atom has moved 1.2 Å away from it. At a charge of 0, with one unpaired electron and 67% of the atoms' spin on two As, it has 1 As at 2.40 Å, 1 Al at 2.53 Å and 2 In at 2.56 to 2.71 Å, and one As atom has moved 1.1 Å away from it. At a charge of +1, it has 1 Al at 2.34 Å and 2 As at 2.40 to 2.63 Å, and one Al atom has moved 0.8 Å away from it. At a charge of +3, it has 4 As at 2.52 to 2.55 Å and 3 Al at 3.06 Å.", "With self-interaction taken out, the study in r²SCAN traps a hole 0.91 eV from the valence-band top, at a charge of 0. Methods can differ by half an eV or more on such a carrier, even on one structure.", "That near the valence-band top, and at so high a charge, (+3/+1) may not lie in the gap at all, given the error of the correction for the cell's size. The search stops at a charge of +3, though the defect has more electrons to lose. So a level may be missing where the Fermi level is low.", "The charge 0 is stable by only 0.04 eV, which is within this method's error, so it may not be stable at all.", "The remaining notes are on the crystal's structure and ground state.", "Another structure of this formula, one from Alexandria in space group I-42d, lies 12 meV per atom below the crystal."]}, "run_times": {"this_property": ["Our DFT code, r²SCAN single point, 2 runs (4 atoms): 4 s (96 k-points) and 5 s (392 k-points) on 4 vCPUs (AMD EPYC).", "Our DFT code, r²SCAN single point with band energies, 3 runs (4 atoms): from 3 s (96 k-points, bands at 14 k-points) to 5 s (96 k-points, bands at 78 k-points) on 4 vCPUs (AMD EPYC), summing to 12 s.", "Our DFT code, HSE06 single point with band energies (4 atoms, 245 k-points, bands at 4 k-points): 38 s on 16 vCPUs (AMD EPYC).", "Our DFT code, r²SCAN DFPT Γ-point phonons, permittivity and Born charges with their ground state (4 atoms, 216 k-points, 1,000-point k-mesh for the density and further k-points of its own for the field's response): 79 s on 4 vCPUs (Intel Xeon 6975P-C).", "pydefect, finite-size charge corrections, 36 runs: 2 to 4 s each on 4 vCPUs (AMD EPYC), summing to 98 s.", "Its runs, timed or not, include those on the perfect crystal, and the semilocal search for the defect's structures."]}}